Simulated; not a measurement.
{"formula": "SrCoN", "space_group": "P4_2/mmc", "property": "relaxed structure and formation energy", "method": {"name": "r²SCAN", "program": "dft", "known_error": "On magnetic metals in our tests, it missed measured formation enthalpies by 0.08 eV per atom and volumes by 2% on average. Its competing phases and elements may have used one too. Put on one zero, their energies agreed within 0.13 meV per atom in nine of ten, but about one magnetic run in fifty ended in another state."}, "notes": ["A learned potential took the relaxation's first steps, and DFT finished it. No distortion of lower symmetry was looked for, except any that an order of spins or orbitals brings, so the crystal may be unstable against one.", "The hull is built from a list of measured and predicted phases of these elements, in the same method. Most of those were relaxed by a learned potential and then loosely by DFT, which in a few left the potential's cell as it was.", "In our tests the cohesive energies of 22 transition metals missed by 0.4 eV per atom on average, and a compound carries its elements' errors in proportion.", "r²SCAN can give a metal moments that are too large, or that the real one lacks, and can choose the wrong order."], "caution": "Some of these results are doubtful; see the notes after them.", "structure": {"cell": {"a": 3.611, "c": 7.771}, "sites": [["Sr", "2e", 0, 0, 0.25], ["Co", "2b", 0.5, 0.5, 0], ["N", "2c", 0, 0.5, 0]], "relaxed_in": "r²SCAN", "before_relaxation": {"source": "a calculated one, made by putting other elements into a structure from the Materials Project or the Crystallography Open Database and relaxing it with the learned potential PET-OMat", "space_group": "P4_2/mmc", "cell": {"a": 3.547, "c": 7.992}, "sites": [["Sr", "2e", 0, 0, 0.25], ["Co", "2b", 0.5, 0.5, 0], ["N", "2c", 0, 0.5, 0]]}}, "values": {"formation_energy_eV_per_atom": -0.585, "energy_above_hull_meV_per_atom": 10, "cohesive_energy_eV_per_atom": 4.35, "band_gap_eV": 0.0, "states_at_fermi_level_per_eV_per_atom": 0.06, "unenhanced_sommerfeld_coefficient_mJ_per_K2_per_mol_of_atoms": 0.13, "density_g_per_cm3": 5.26, "volume_Å3_per_atom": 16.89, "magnetic_order": "antiferromagnetic", "kind_of_order_is_decided_in_this_method": true, "net_moment_μB_per_formula_unit": 0.0, "dimensions_of_bonding": 3, "is_polar": false, "nearest_neighbours_Å": {"Co–N": 1.81, "Sr–N": 2.65}, "neighbours": {"Sr": "4 N at 2.65 Å and 8 Co at 3.21 Å", "Co": "2 N at 1.81 Å (180° apart) and 8 Sr at 3.21 Å", "N": "2 Co at 1.81 Å (180° apart) and 4 Sr at 2.65 Å [NCo₂Sr₄ octahedron, angles 86 to 94°]"}, "shortest_distances_of_other_pairs_Å": {"Sr–Sr": 3.61, "Co–Co": 3.61}, "lowest_mixture_of_other_formulas": [{"formula": "Sr3Co2N3", "space_group": "I4/mmm", "share_of_atoms": 0.889, "formation_energy_eV_per_atom": -0.659, "structure_is_from": "our own calculations"}, {"formula": "Co", "share_of_atoms": 0.111}], "energy_above_that_mixture_meV_per_atom": 1}, "notes_on_the_results": {"notes": ["The states at the Fermi level are averaged over about 0.1 eV. Its bands overlap so little that this average may be what gives it most of them, so they and the Sommerfeld coefficient are only rough.", "Through its 4 N, Sr shares edges with 2 Sr, and corners with 8 Sr (Sr–N–Sr 86 to 180°). That count leaves out Co.", "The formation energy is relative to fcc Sr (ferromagnetic in r²SCAN, unlike the real metal; the moments lower that metal by about 8 meV per Sr atom), ferromagnetic fcc Co (lower in r²SCAN than its usual form) and N₂ molecules.", "The crystal lies 10 meV per atom above another structure of this formula, one from our own calculations in space group P4/mmm. That structure has a formation energy of −0.595 eV per atom and 17.3 Å³ per atom, and is listed with 3 atoms in its primitive cell. On its own mesh of k-points, that structure's gap is 0.1 eV in r²SCAN (a full calculation may find another magnetic order, and a gap that differs by about 1 eV).", "The relaxed crystal is itself among the listed phases, one from OQMD.", "Any gap is under 0.05 eV, as the valence and conduction bands touch or nearly do.", "Its bands, in r²SCAN, touch or overlap only slightly, and that functional can close a real gap."]}, "run_times": {"relaxation_and_ground_state": ["r²SCAN single point, 19 runs: from 8 s (6 atoms, 100 k-points, spin-polarised) to 33 s (6 atoms, 968 k-points, spin-polarised) on 4 vCPUs, summing to 5.2 min.", "r²SCAN single point, 6 runs (spin-polarised): from 9 s (12 atoms, 192 k-points, light settings) to 14 s (12 atoms, 490 k-points) on 16 vCPUs (AMD EPYC), summing to 75 s.", "r²SCAN relaxation, 4 runs (spin-polarised): from 10 s (6 atoms, 384 k-points, 5 steps) to 28 s (6 atoms, 968 k-points, 10 steps) on 16 vCPUs (AMD EPYC), summing to 75 s.", "r²SCAN single point (12 atoms, 216 k-points, spin-polarised, light settings): 58 s on 16 vCPUs (AMD EPYC).", "r²SCAN single point with band energies, 3 runs (12 atoms, 490 k-points, spin-polarised): from 15 s (bands at 34 k-points) to 38 s (bands at 334 k-points) on 16 vCPUs (AMD EPYC), summing to 84 s.", "Together these used 98 vCPU-minutes."]}}